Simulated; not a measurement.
{"formula": "In2SiF6", "space_group": "P-3m1", "property": "refractive index and optical absorption", "method": {"name": "r²SCAN by independent particles, moved to HSE06's gap, without excitons, local fields, phonons or spin–orbit coupling", "program": "dft", "known_error": "In our tests on 54 crystals with direct gaps over 1.2 eV, it missed the refractive index measured below the gap by 3% on average, while Abbe numbers were about a quarter too high, and absorption near the edge was often only half the measured."}, "notes": ["The onsets rest on HSE06's gap, which is too narrow in such halides, and leave out excitons, which lower a real edge and so take back part of that error. In our tests on five, that gap lay from 1.5 eV under the measured edge of absorption to 0.3 above it.", "Coordinates of k are in the reciprocal axes of the conventional cell.", "The remaining notes are on the crystal's structure and ground state.", "The gap of a halide in r²SCAN is typically 25 to 35% too narrow, by our tests."], "caution": "The crystal's structure or ground state is in some doubt; see the notes after the results.", "structure": {"cell": {"a": 5.684, "c": 4.976}, "sites": [["In", "2d", "1/3", "2/3", 0.2963], ["Si", "1a", 0, 0, 0], ["F", "6i", 0.1419, 0.8581, 0.8057]], "relaxed_in": "r²SCAN", "starting_structure": "a calculated one from the Alexandria database"}, "values": {"refractive_index_at_long_wavelengths": 1.78, "electronic_permittivity": 3.17, "refractive_index_at_589_nm": 1.83, "refractive_index_at_589_nm_by_polarisation": {"across c": 1.84, "along c": 1.82}, "birefringence_at_long_wavelengths": 0.026, "birefringence_at_589_nm": 0.028, "abbe_number": 20, "onset_of_direct_absorption_at_1_per_μm_eV": 4.94, "onset_above_band_gap_eV": 0.12, "onset_of_direct_absorption_at_10_per_μm_eV": 4.98, "direct_absorption_at_589_nm_per_μm": 0, "efficiency_of_an_ideal_solar_cell_0.5_μm_thick_by_direct_absorption_percent": 0.0}, "ground_state": {"method": "r²SCAN", "program": "dft", "energy_above_hull_meV_per_atom": 19, "magnetic_order": "none"}, "notes_on_the_results": {"notes": ["Every transition is moved up by 0.63 eV, which makes the least direct gap 4.94 eV, as in HSE06. The band gap in HSE06 is 4.82 eV, and without phonons nothing is absorbed between the two.", "The transition across r²SCAN's least direct gap, at a point near k = (0, 0.39, 0.39), is allowed: its Kane energy 2|p|²/m is 1.92 eV, as a mean over polarisations (2.5 across c and 0.74 along c).", "Up to 12 eV, the mean ε₂, smoothed by 0.1 eV, has peaks of 7.3 at 5.5 eV, 7.2 at 6.0 eV and 3.1 at 8.5 eV.", "The remaining notes are on the crystal's structure and ground state.", "The crystal lies 19 meV per atom above another structure of this formula, one built by analogy with a form of In₂TiF₆, in space group Fmmm."]}, "run_times": {"this_property": ["HSE06 single point with band energies (9 atoms, 48 k-points, bands at 4 k-points): 11 s on 16 vCPUs (AMD EPYC).", "r²SCAN single point with independent-particle optics (9 atoms, 150 k-points, 66 bands, k·p interpolation between the k-points): 27 s on 4 vCPUs (AMD EPYC).", "r²SCAN single point with independent-particle optics (9 atoms, 150 k-points, 1 k-point for the optics, 17 empty bands): 8 s on 4 vCPUs (AMD EPYC).", "Together these used 5.3 vCPU-minutes."]}}